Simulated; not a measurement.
{"formula": "CsRbIrF6", "space_group": "P312", "property": "Bader charges", "method": {"name": "r²SCAN, with Bader's analysis of the density", "program": "our DFT code", "known_error": "In our tests on over 100 crystals, our DFT code's and VASP's mean charges of an element differed by 0.01 e in the median, and by about 0.3 e at most, in perchlorates, where our DFT code's match a calculation with all the electrons."}, "notes": ["A Bader charge is not an oxidation state: in a salt it's usually smaller, and in an alloy it also counts how the atoms share the space.", "Our own script averages the atoms' charges, and gives any maximum of the density on a bond between two like atoms of a non-metal or metalloid to those atoms.", "The values leave out spin–orbit coupling.", "The remaining notes are on the crystal's structure and ground state.", "With spin–orbit coupling a gap in r²SCAN is usually too narrow, so it needn't be nearer the real one than the gap without.", "The magnetic orders were compared without spin–orbit coupling, which is strong on Ir, and can change which is lowest.", "r²SCAN can choose the wrong magnetic order, or give one to a crystal that really has none."], "caution": "The crystal's structure or ground state is in some doubt; see the notes after the results.", "structure": {"cell": {"a": 6.514, "c": 5.667}, "sites": [["Cs", "1a", 0, 0, 0], ["Rb", "1d", "1/3", "2/3", 0.5], ["Ir", "1f", "2/3", "1/3", 0.5], ["F", "6l", 0.4206, 0.089, 0.6974]], "relaxed_in": "r²SCAN", "starting_structure": "a calculated one from the Alexandria database"}, "values": {"mean_charges_e": {"Cs": 0.95, "Rb": 0.92, "Ir": 2.16, "F": -0.67}, "mean_basin_volumes_Å3": {"Cs": 38.3, "Rb": 26.2, "Ir": 12.4, "F": 17.0}}, "ground_state": {"method": "r²SCAN", "program": "our DFT code", "energy_above_hull_meV_per_atom": 70, "magnetic_order": "ferromagnetic", "kind_of_order_is_decided_in_this_method": false}, "notes_on_the_results": {"notes": ["The basins leave out 14% of the cell, where the density is under 0.001 electrons per bohr³.", "The remaining notes are on the crystal's structure and ground state.", "The magnetic order is undecided, since the lowest states are too close to rank with confidence.", "The gap depends on the order: in r²SCAN and on the same k-points, another state, with opposed spins and no net moment, has a gap that is 0.07 eV wider.", "Without a U, the gap in r²SCAN of a compound with moments on an open d shell can be several times too narrow.", "Spin–orbit coupling takes the ground state's largest spin moment from 0.52 to 0.31 μB."]}, "run_times": {"this_property": ["Our DFT code, r²SCAN single point with Bader charges (9 atoms, 288 k-points, spin-polarised): 95 s on 4 vCPUs (Intel Xeon)."]}}